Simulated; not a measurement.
{"formula": "Ra3Mn2RuO9", "space_group": "R3m", "property": "effective masses", "method": {"name": "r²SCAN+U without spin–orbit coupling or phonons, as the bare bands' conductivity masses, averaged over each edge's carriers at 300 K", "program": "The DFT code and BoltzTraP2 26.3.1"}, "notes": ["A carrier's mass is the harmonic mean over directions.", "The distance to the next band is the least at one k-point, among the states within 0.1 eV of the edge.", "The masses are averaged over magnetic domains.", "Spin–orbit coupling on its heavy atoms can change the masses markedly.", "The moments are held in their order, which a real crystal may have lost at 300 K. Another order, even of nearly the same energy, can halve or double a heavy mass.", "Values are capped at 50 mₑ. A heavier mass is only rough, and the interpolation's noise can make it far too light.", "These masses can depend strongly on the U, and with the same U two codes differed by a quarter in one of our tests. Real carriers in such a crystal may hop as small polarons, which are left out.", "The remaining notes are on the crystal's structure and ground state.", "Nearly all the compounds of Ra from which the hull is built are copies of like elements' compounds, so a missing competing phase is likelier than usual.", "The magnetic orders were compared without spin–orbit coupling, which is strong on Ru, and can change which is lowest.", "r²SCAN+U can choose the wrong magnetic order, or give one to a crystal that really has none."], "caution": "Some of these results are doubtful; see the notes after them.", "values": {"electron_mass_mₑ": 41, "electron_masses_by_direction_mₑ": {"in the ab plane": 32, "along c": "over 50"}, "electron_density_of_states_mass_mₑ": 14, "effective_density_of_conduction_states_at_300_K_per_cm3": 1.3e+21, "distance_to_the_next_conduction_band_of_its_spin_eV": 0.02, "hole_mass_mₑ": 7.8, "hole_masses_by_direction_mₑ": {"in the ab plane": 6.8, "along c": 11}, "hole_density_of_states_mass_mₑ": 7.2, "effective_density_of_valence_states_at_300_K_per_cm3": 4.8e+20, "distance_to_the_next_valence_band_of_its_spin_eV": 0.52}, "structure": {"cell": {"a": 5.834, "c": 21.452}, "sites": [["Ra", "3a", 0, 0, 0], ["Ra", "3a", 0, 0, 0.2175], ["Ra", "3a", 0, 0, 0.4363], ["Mn", "3a", 0, 0, 0.72], ["Mn", "3a", 0, 0, 0.8365], ["Ru", "3a", 0, 0, 0.6005], ["O", "9b", 0.143, 0.857, 0.7774], ["O", "9b", 0.1709, 0.8291, 0.5506], ["O", "9b", 0.1869, 0.8131, 0.3294]], "relaxed_in": "r²SCAN+U (U = 1.7 eV on Mn)", "starting_structure": "a guess, made by putting other elements into another crystal's structure, with its cell estimated from like compounds, by learned potentials and a fit to DFT's volumes"}, "ground_state": {"method": "r²SCAN+U", "program": "dft", "energy_above_hull_meV_per_atom": 26, "magnetic_order": "antiferromagnetic", "kind_of_order_is_decided_in_this_method": false}, "notes_on_the_results": {"notes": ["Electrons: 31.7 mₑ in the ab plane and 110 along c, with a harmonic mean of 41.4. Their density-of-states mass, with all bands and valleys, is 13.6 mₑ. At the edge's own wavevector, the next band of its spin lies 0.05 eV higher. Among the states within 0.1 eV of the edge, that vertical distance falls to about 0.02 eV.", "The gap of these bands, 0.46 eV, is well under HSE06's, 1.80, but HSE06 can overstate the gaps of such compounds, so either may be the nearer.", "The real crystal may be a metal, without these band edges.", "The magnetic cell is twice as large as the crystal's primitive cell. That folds the bands, so the next band can be the same one, brought from another wavevector.", "The remaining notes are on the crystal's structure and ground state.", "The magnetic order is in doubt, since the runs that ranked the orders may have filled the orbitals differently.", "In its magnetic order, a distortion strains the crystal by up to 0.7% and shifts atoms by up to 0.03 Å, which is averaged out in the structure that is given.", "The crystal has moments on Ru, which has no U, and in our tests on such compounds the gap in r²SCAN+U was typically a third of HSE06's."], "on_the_method": {"known_error": "We have no test on magnets or on bands as narrow as its electrons' and holes', whose masses depend strongly on the functional and the U, and whose real carriers often hop as small polarons."}}, "run_times": {"this_property": ["r²SCAN+U single point with band energies, 4 runs (30 atoms, 96 k-points, spin-polarised): from 4.4 min (bands at 42 k-points) to 18 min (bands at 320 k-points) on 16 vCPUs (Intel Xeon), summing to 43 min.", "BoltzTraP2, band interpolation and Boltzmann transport (30 atoms, 10 bands, 140 irreducible k-points): 3 s on 4 vCPUs (AMD EPYC).", "Together these used 12 vCPU-hours."]}}